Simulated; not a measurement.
{"formula": "C6H8CdN10S2", "space_group": "P2_1/c", "property": "electric field gradients and quadrupole couplings", "method": {"name": "r²SCAN+rVV10", "program": "dft", "known_error": "In our tests on 74 crystals, 83 quadrupole couplings of various elements lay typically 10% from the measured ones, and within 25% four times in five, though small ones can be far off."}, "notes": ["The gradients are for atoms at rest. Vzz is the tensor's principal value of largest size. A coupling is the size of eQVzz/h, for the isotope's tabulated quadrupole moment Q (Stone, IAEA, INDC(NDS)-0833, 2021). A site's number counts its element's sites in the structure's order.", "Our tests had no ²H, and no ¹⁴N in a molecule. Where water or a CH₃, NH₃ or NH₄ group turns, a measured coupling is an average, and can be far smaller.", "The remaining notes are on the crystal's structure and ground state.", "The gap in r²SCAN+rVV10 is typically 20 to 30% too narrow, by our tests."], "caution": "Some of these results are doubtful; see the notes after them.", "structure": {"cell": {"a": 9.78, "b": 5.633, "c": 13.561, "beta": 124.57}, "sites": [["Cd", "2a", 0, 0, 0], ["C", "4e", 0.0687, 0.0034, 0.6451], ["C", "4e", 0.3529, 0.2142, 0.5815], ["C", "4e", 0.481, 0.0093, 0.8789], ["N", "4e", 0.1056, 0.6748, 0.1207], ["N", "4e", 0.2722, 0.0876, 0.0661], ["N", "4e", 0.3723, 0.5996, 0.8637], ["N", "4e", 0.377, 0.6007, 0.5905], ["N", "4e", 0.4914, 0.7322, 0.3843], ["H", "4e", 0.3318, 0.6469, 0.9157], ["H", "4e", 0.3085, 0.0339, 0.5719], ["H", "4e", 0.371, 0.1087, 0.8535], ["H", "4e", 0.2738, -0.1189, 0.2766], ["S", "4e", 0.0245, 0.2512, 0.1843]], "relaxed_in": "r²SCAN+rVV10", "starting_structure": "a measured one from the Crystallography Open Database"}, "values": {"sites": {"Cd": {"Vzz_1e21_V_per_m2": 9.14, "asymmetry": 0.39}, "C1": {"Vzz_1e21_V_per_m2": -3.44, "asymmetry": 0.09}, "C2": {"Vzz_1e21_V_per_m2": -2.51, "asymmetry": 0.26}, "C3": {"Vzz_1e21_V_per_m2": -2.45, "asymmetry": 0.04}, "N1": {"Vzz_1e21_V_per_m2": -3.55, "asymmetry": 0.06, "Vzz_axis": "towards a neighbouring C", "isotope": "14N", "quadrupole_coupling_size_MHz": 1.75, "highest_NQR_line_MHz": 1.34}, "N2": {"Vzz_1e21_V_per_m2": -6.61, "asymmetry": 0.89, "Vzz_axis": "at 40° to its shortest bond (to C)", "isotope": "14N", "quadrupole_coupling_size_MHz": 3.26, "highest_NQR_line_MHz": 3.17}, "N3": {"Vzz_1e21_V_per_m2": -12.3, "asymmetry": 0.89, "Vzz_axis": "at 61° to the line to its nearest atom, an H", "isotope": "14N", "quadrupole_coupling_size_MHz": 6.1, "highest_NQR_line_MHz": 5.93}, "N4": {"Vzz_1e21_V_per_m2": -9.1, "asymmetry": 0.51, "Vzz_axis": "at 38° to its shortest bond (to C)", "isotope": "14N", "quadrupole_coupling_size_MHz": 4.5, "highest_NQR_line_MHz": 3.95}, "N5": {"Vzz_1e21_V_per_m2": -6.46, "asymmetry": 0.68, "Vzz_axis": "at 90° to its shortest bond (to C)", "isotope": "14N", "quadrupole_coupling_size_MHz": 3.19, "highest_NQR_line_MHz": 2.94}, "H1": {"Vzz_1e21_V_per_m2": 3.38, "asymmetry": 0.18, "isotope": "2H", "quadrupole_coupling_size_MHz": 0.234, "highest_NQR_line_MHz": 0.186}, "H2": {"Vzz_1e21_V_per_m2": 2.68, "asymmetry": 0.07, "isotope": "2H", "quadrupole_coupling_size_MHz": 0.185, "highest_NQR_line_MHz": 0.142}, "H3": {"Vzz_1e21_V_per_m2": 2.8, "asymmetry": 0.07, "isotope": "2H", "quadrupole_coupling_size_MHz": 0.193, "highest_NQR_line_MHz": 0.148}, "H4": {"Vzz_1e21_V_per_m2": 3.27, "asymmetry": 0.18, "isotope": "2H", "quadrupole_coupling_size_MHz": 0.226, "highest_NQR_line_MHz": 0.18}, "S": {"Vzz_1e21_V_per_m2": 20.4, "asymmetry": 0.2, "isotope": "33S", "quadrupole_coupling_size_MHz": 34.3, "highest_NQR_line_MHz": 17.2}}}, "ground_state": {"method": "r²SCAN+rVV10", "program": "dft", "energy_above_hull_meV_per_atom": 287, "magnetic_order": "none"}, "notes_on_the_results": {"notes": ["By Löwdin's projections, N2's p orbital along the axis of Vzz holds 1.53 electrons, and the two across it 1.16 each on average; N3's p orbital along the axis of Vzz holds 1.79 electrons, and the two across it 1.15 each on average; N4's p orbital along the axis of Vzz holds 1.54 electrons, and the two across it 1.11 each on average. These counts move charge from anions to cations, so they compare only between sites with like neighbours, and to about 0.03 electron. In our tests such counts followed large changes of a gradient, but not always those of about 10%.", "Where the asymmetry is near 1, Vzz's sign and axis say little.", "The remaining notes are on the crystal's structure and ground state.", "Its volume ends 7% smaller than in the measured structure from which it began. The calculation leaves out thermal and zero-point expansion."]}, "run_times": {"this_property": ["r²SCAN+rVV10 single point with electric field gradients (54 atoms, 72 k-points): 21 s on 16 vCPUs (AMD EPYC).", "r²SCAN+rVV10 single point (54 atoms, 72 k-points): 35 s on 16 vCPUs (AMD EPYC).", "Together these used 15 vCPU-minutes."]}}